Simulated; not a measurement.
{"formula": "MnCr(PO4)2", "space_group": "P2_1/m", "property": "band gap", "method": {"name": "HSE06, without phonons or spin–orbit coupling", "program": "dft", "known_error": "In our tests on 44 magnetic insulators of 3d metals, HSE06 missed the measured gap, mostly an edge of absorption, by 0.7 eV on average, and was usually too wide."}, "notes": ["Excitations within a partly filled d shell can absorb light far below this gap.", "Coordinates of k are in the reciprocal axes of the conventional cell.", "The remaining notes are on the crystal's structure and ground state.", "r²SCAN+U can choose the wrong magnetic order, or give one to a crystal that really has none."], "values": {"band_gap_eV": 2.99, "gap_type": "direct", "valence_top_at": "zone-boundary point k = (0.5, 0, 0)", "conduction_bottom_at": "zone-boundary point k = (0.5, 0, 0)", "least_direct_gap_eV": 2.99, "sizes_of_the_largest_moments_within_atomic_spheres_μB": {"Mn": 3.26, "Cr": 2.43}}, "structure": {"cell": {"a": 4.744, "b": 5.758, "c": 9.669, "beta": 91.8}, "sites": [["Mn", "2e", 0.0762, 0.25, 0.224], ["Cr", "2e", 0.4425, 0.25, 0.7262], ["P", "2e", 0.619, 0.25, 0.4101], ["P", "2e", 0.8914, 0.25, 0.9094], ["O", "2e", 0.2029, 0.25, 0.8854], ["O", "2e", 0.2977, 0.25, 0.3839], ["O", "2e", 0.6751, 0.25, 0.5648], ["O", "2e", 0.8378, 0.25, 0.0638], ["O", "4f", 0.2406, 0.5397, 0.6626], ["O", "4f", 0.2703, 0.5454, 0.1651]], "relaxed_in": "r²SCAN+U (U = 1.7 eV on Mn and 1 eV on Cr)", "starting_structure": "a calculated one from the Materials Project"}, "ground_state": {"method": "r²SCAN+U", "program": "dft", "energy_above_hull_meV_per_atom": 26, "band_gap_eV": 1.47, "magnetic_order": "antiferromagnetic"}, "notes_on_the_results": {"notes": ["The conduction bands are as low at the zone-boundary point k = (0.5, 0, −0.5), to within 0.01 eV."]}, "run_times": {"this_property": ["HSE06 single point with band energies (24 atoms, 30 k-points, bands at 8 k-points, spin-polarised): 66 s on 16 vCPUs (AMD EPYC)."]}}